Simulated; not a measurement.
{"formula": "MgNiRh2N", "space_group": "P4/mmm", "property": "Bader charges", "method": {"name": "r²SCAN, with Bader's analysis of the density", "program": "our DFT code", "known_error": "In our tests on over 100 crystals, our DFT code's and VASP's mean charges of an element differed by 0.01 e in the median, and by about 0.3 e at most, in perchlorates, where our DFT code's match a calculation with all the electrons."}, "notes": ["A Bader charge is not an oxidation state: in a salt it's usually smaller, and in an alloy it also counts how the atoms share the space.", "Our own script averages the atoms' charges, and gives any maximum of the density on a bond between two like atoms of a non-metal or metalloid to those atoms.", "Electrons between the atoms, as in an electride, count as an atom's unless the density has a maximum there."], "caution": "The crystal's structure or ground state is in some doubt; see the notes after the results.", "values": {"mean_charges_e": {"Mg": 1.61, "Ni": 0.24, "Rh": -0.37, "N": -1.1}, "mean_basin_volumes_Å3": {"Mg": 5.4, "Ni": 12.1, "Rh": 18.4, "N": 7.4}}, "structure": {"cell": {"a": 4.077, "c": 3.711}, "sites": [["Mg", "1a", 0, 0, 0], ["Ni", "1c", 0.5, 0.5, 0], ["Rh", "2e", 0, 0.5, 0.5], ["N", "1d", 0.5, 0.5, 0.5]], "relaxed_in": "r²SCAN", "starting_structure": "a calculated one from the Alexandria database"}, "ground_state": {"method": "r²SCAN", "program": "our DFT code", "energy_above_hull_meV_per_atom": 99, "magnetic_order": "ferromagnetic", "kind_of_order_is_decided_in_this_method": false}, "notes_on_the_results": {"notes": ["The remaining notes are on the crystal's structure and ground state.", "The magnetic order is undecided, since the lowest states are too close to rank with confidence. DFT often gives a metal weak moments that the real one lacks, so this one's may not be real."]}, "run_times": {"this_property": ["Our DFT code, r²SCAN single point with Bader charges (5 atoms, 1,296 k-points, spin-polarised): 26 s on 4 vCPUs (AMD EPYC)."]}}